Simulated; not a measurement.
{"formula": "C7H9Cl3GaN", "space_group": "P-1", "property": "effective masses", "method": {"name": "r²SCAN+rVV10 without spin–orbit coupling or phonons, as the bare bands' conductivity masses, averaged over each edge's carriers at 300 K", "program": "The DFT code and BoltzTraP2 26.3.1"}, "notes": ["A carrier's mass is the harmonic mean over directions.", "The distance to the next band is the least at one k-point, among the states within 0.1 eV of the edge.", "A density-of-states mass gives the effective density of states at 300 K, and can lie under the conductivity mass where a band isn't parabolic.", "Values are capped at 50 mₑ. A heavier mass is only rough, and the interpolation's noise can make it far too light.", "Coordinates of k are in the reciprocal axes of the conventional cell.", "The remaining notes are on the crystal's structure and ground state.", "In a crystal of molecules, the gap in r²SCAN+rVV10 was typically 35 to 45% narrower than by G₀W₀ in our tests."], "values": {"electron_mass_mₑ": 11, "electron_masses_by_direction_mₑ": {"at 5° from c": 4.8, "at 17° from [110]": 24, "at 20° from the normal to the bc plane": "over 50"}, "electron_density_of_states_mass_mₑ": 9.7, "effective_density_of_conduction_states_at_300_K_per_cm3": 7.6e+20, "conduction_bottom_at": "zone-boundary point k = (0, 0.5, −0.5)", "distance_to_the_next_conduction_band_eV": 0.01, "hole_mass_mₑ": 6.2, "hole_masses_by_direction_mₑ": {"at 3° from a": 2.4, "at 18° from [01−1]": 28, "at 18° from [1−1−1]": 42}, "hole_density_of_states_mass_mₑ": 8.3, "effective_density_of_valence_states_at_300_K_per_cm3": 6e+20, "valence_top_at": "zone-boundary point k = (0, 0.5, −0.5)", "distance_to_the_next_valence_band_eV": 0.02}, "structure": {"cell": {"a": 6.82, "b": 9.08, "c": 9.377, "alpha": 89.23, "beta": 71.87, "gamma": 71.37}, "sites": [["N", "2i", 0.1293, 0.122, 0.2417], ["H", "2i", 0.0608, 0.5534, 0.3028], ["H", "2i", 0.1018, 0.8121, 0.8681], ["H", "2i", 0.1531, 0.3984, 0.8876], ["H", "2i", 0.2513, 0.5468, 0.9282], ["H", "2i", 0.3613, 0.4417, 0.7491], ["H", "2i", 0.3234, 0.4841, 0.4392], ["H", "2i", 0.3495, 0.3056, 0.5242], ["H", "2i", 0.3554, 0.0714, 0.3548], ["H", "2i", 0.4609, 0.6897, 0.6503], ["Ga", "2i", 0.153, 0.9013, 0.2221], ["C", "2i", 0.012, 0.7699, 0.8105], ["C", "2i", 0.0441, 0.612, 0.7897], ["C", "2i", 0.0803, 0.4308, 0.2853], ["C", "2i", 0.2099, 0.4941, 0.8427], ["C", "2i", 0.228, 0.3193, 0.3381], ["C", "2i", 0.2463, 0.1641, 0.3144], ["C", "2i", 0.3664, 0.3584, 0.4176], ["Cl", "2i", 0.1647, 0.1028, 0.7744], ["Cl", "2i", 0.2402, 0.8024, 0.4145], ["Cl", "2i", 0.4083, 0.7882, 0.0147]], "relaxed_in": "r²SCAN+rVV10", "starting_structure": "a measured one from the Crystallography Open Database"}, "ground_state": {"method": "r²SCAN+rVV10", "program": "dft", "energy_above_hull_meV_per_atom": 104, "magnetic_order": "none"}, "notes_on_the_results": {"notes": ["Electrons, whose edge lies at the zone-boundary point k = (0, 0.5, −0.5): 4.77 mₑ at 5° from c, 23.8 at 17° from [110] and 51 at 20° from the normal to the bc plane, with a harmonic mean of 11.1. Their density-of-states mass, with all bands and valleys, is 9.72 mₑ. At the edge's own wavevector, the next band lies 0.17 eV higher. Among the states within 0.1 eV of the edge, that vertical distance falls to about 0.01 eV.", "The remaining notes are on the crystal's structure and ground state.", "Its volume ends 6% smaller than in the measured structure from which it began. The calculation leaves out thermal and zero-point expansion."], "on_the_method": {"known_error": "We have no test on crystals of molecules or on bands as narrow as its electrons' and holes', whose masses depend strongly on the functional, and whose real carriers often hop as small polarons."}}, "run_times": {"this_property": ["r²SCAN+rVV10 single point with band energies, 5 runs (42 atoms, 18 k-points): from 6 s (bands at 2 k-points) to 32 s (bands at 320 k-points) on 16 vCPUs (AMD EPYC), summing to 99 s.", "BoltzTraP2, band interpolation and Boltzmann transport (42 atoms, 4 bands, 315 irreducible k-points): 3 s on 4 vCPUs (Intel Xeon).", "Together these used 27 vCPU-minutes."]}}